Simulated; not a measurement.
{"formula": "Zr2I3Cl3", "space_group": "Amm2", "property": "band gap", "method": {"name": "HSE06, without phonons or spin–orbit coupling, but for the values that name the coupling", "program": "dft", "known_error": "In our tests on 27 semiconductors to which it gave under 1 eV, HSE06 missed the measured gap by 0.2 eV on average."}, "notes": ["The change that spin–orbit coupling makes to the gap is from HSE06 made self-consistent with it.", "Coordinates of k are in the reciprocal axes of the conventional cell."], "values": {"band_gap_eV": 0.81, "gap_type": "indirect", "valence_top_at": "zone-boundary point k = (0.5, 0.5, 0.5)", "conduction_bottom_at": "zone-boundary point k = (0, 1, 0)", "least_direct_gap_eV": 0.92, "least_direct_gap_at": "zone-boundary point k = (0.5, 0, 0)", "band_gap_with_spin_orbit_eV": 0.8, "least_direct_gap_with_spin_orbit_eV": 0.91}, "structure": {"cell": {"a": 6.266, "b": 12.108, "c": 7.12}, "sites": [["Zr", "4c", 0.2586, 0, 0], ["I", "2a", 0, 0, 0.3406], ["I", "4e", 0.5, 0.1814, 0.1481], ["Cl", "2b", 0.5, 0, 0.7101], ["Cl", "4d", 0, 0.139, 0.8456]], "relaxed_in": "r²SCAN+rVV10", "starting_structure": "a calculated one from the Open Quantum Materials Database"}, "ground_state": {"method": "r²SCAN+rVV10", "program": "dft", "energy_above_hull_meV_per_atom": 22, "band_gap_eV": 0.29, "band_gap_with_spin_orbit_eV": 0.28, "magnetic_order": "none"}, "run_times": {"this_property": ["HSE06 single point with band energies, 8 runs (8 atoms): from 8 s (3×3×3 k-mesh, bands at 3 k-points) to 54 s (64 k-points, bands at 4 k-points) on 16 vCPUs, summing to 4.1 min.", "HSE06+SOC single point with band energies (8 atoms, 3×3×3 k-mesh, bands at 3 k-points): 56 s on 16 vCPUs (AMD EPYC).", "Together these used 81 vCPU-minutes."]}}